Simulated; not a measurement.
{"formula": "AuCl5", "space_group": "Cmcm", "property": "Mössbauer parameters", "of": {"nucleus": "197Au"}, "method": {"name": "r²SCAN+rVV10", "program": "dft", "known_error": "Those of linear gold(I) were 11 to 38% too small, and those of square-planar gold(III) up to 1.9 mm/s off, most of all where the measured one is near zero."}, "notes": ["Spin–orbit coupling is left out, which can move the gradients at and beside Au. In our tests it moved some heavy elements' by next to nothing, and Bi's in Bi₂Se₃ by over half.", "The remaining notes are on the crystal's structure and ground state.", "DFT overbinds the Cl₃⁻ ion. In our test of the free ion, Cl⁻ and Cl₂ bind by 1.07 eV in CCSD(T), but by 1.50 in r²SCAN and 1.29 in HSE06. So a crystal that holds it can seem more stable than it is, by about that difference for each ion. In our tests on three salts of Br₃⁻ and I₃⁻, which are measured from the solid halogens, r²SCAN and HSE06 differed by under 0.1 eV, against 0.6 to 0.7 for those of F₃⁻."], "caution": "The crystal's structure or ground state is in some doubt; see the notes after the results.", "values": {"sites": {"Au": {"isomer_shift_mm_per_s": null, "quadrupole_splitting_mm_per_s": -1.83, "Vzz_1e21_V_per_m2": -17.2, "asymmetry": 0.14, "Vzz_axis": "along a (towards a neighbouring Cl)"}}}, "structure": {"cell": {"a": 7.637, "b": 7.601, "c": 11.152}, "sites": [["Au", "4c", 0, 0.2822, 0.25], ["Cl", "4a", 0, 0, 0], ["Cl", "8f", 0, 0.2918, 0.0435], ["Cl", "8g", 0.2, 0.7725, 0.25]], "relaxed_in": "r²SCAN+rVV10", "starting_structure": "a calculated one from the Open Quantum Materials Database"}, "ground_state": {"method": "r²SCAN+rVV10", "program": "dft", "energy_above_hull_meV_per_atom": 65, "magnetic_order": "none"}, "notes_on_the_results": {"notes": ["The parameters are for atoms at rest. Velocities are for the γ ray of 77.3 keV. The splitting has the sign of eQVzz, for the ground level's tabulated quadrupole moment Q of +547 mb (Stone, IAEA, INDC(NDS)-0833, 2021).", "At Au the isomer shift comes out as +0.58 mm/s.", "By Löwdin's projections in the DFT code, Au's d orbitals hold 9.23 electrons, and dxy + dx²−y² − (dxz + dyz)/2 − dz² is +0.29, with z along the axis of Vzz. These counts move charge from anions to cations, so they compare only between sites with like neighbours, and to about 0.03 electron. A positive imbalance makes Vzz more positive, but uneven p orbitals, which aren't counted, often outweigh it.", "The isomer shift is against a source in Pt, from the density at the nucleus by a straight line that is fitted to the measured shifts of 12 sites. It misses those by nearly a fifth of their range, so the shift isn't given as a value.", "The remaining notes are on the crystal's structure and ground state.", "The crystal's relaxation began in space group Cmc2_1 with 12 atoms in the primitive cell, and ended within 0.03 Å of the higher symmetry of space group Cmcm.", "In our tests on compounds of Rh, Ir, Pd, Pt or Au with oxygen or a halogen, so narrow a gap in r²SCAN+rVV10 was typically 45 to 65% narrower than HSE06's, which may itself be too wide."]}, "run_times": {"this_property": ["r²SCAN+rVV10 single point with electric field gradients (12 atoms, 144 k-points): 29 s on 4 vCPUs (Intel Xeon).", "r²SCAN+rVV10 single point (12 atoms, 144 k-points): 50 s on 4 vCPUs (Intel Xeon).", "Together these used 5.3 vCPU-minutes."]}}